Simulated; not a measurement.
{"formula": "MgAl3Ge3", "space_group": "R-3", "property": "relaxed structure and formation energy", "method": {"name": "r²SCAN", "program": "dft", "known_error": "On alloys and other crystals with few anions or none in our tests, it missed measured formation enthalpies by 0.05 eV per atom and volumes by 1.5% on average. Its competing phases and elements may have used any of our builds. Put on one zero, their energies agreed within 0.13 meV per atom in nine of ten, but about one magnetic run in fifty ended in another state."}, "notes": ["A learned potential took the relaxation's first steps, and DFT finished it. No distortion of lower symmetry was looked for, except any that an order of spins or orbitals brings, so the crystal may be unstable against one.", "The hull is built from a list of measured and predicted phases of these elements, in the same method. Most of those were relaxed by a learned potential and then loosely by DFT, which in a few left the potential's cell as it was.", "The states at the Fermi level are averaged over about 0.1 eV.", "The formation energy is relative to hcp Mg, fcc Al and diamond Ge.", "Our list of phases has no other structure of this formula, so none was compared."], "values": {"formation_energy_eV_per_atom": -0.035, "energy_above_hull_meV_per_atom": 58, "cohesive_energy_eV_per_atom": 3.48, "band_gap_eV": 0.0, "states_at_fermi_level_per_eV_per_atom": 0.26, "unenhanced_sommerfeld_coefficient_mJ_per_K2_per_mol_of_atoms": 0.61, "density_g_per_cm3": 3.68, "volume_Å3_per_atom": 20.85, "magnetic_order": "none", "dimensions_of_bonding": 3, "is_polar": false, "nearest_neighbours_Å": {"Al–Ge": 2.51, "Mg–Ge": 2.84}, "neighbours": {"Mg": "6 Ge (3 at 2.84 and 3 at 2.86 Å) [octahedron]", "Al": "4 Ge (2 at 2.51, 1 at 2.54 and 1 at 2.64 Å) and 3 Al (2 at 2.91 and 1 at 2.93 Å)", "Ge": "4 Al (2 at 2.51, 1 at 2.54 and 1 at 2.64 Å) and 2 Mg at 2.84 and 2.86 Å"}, "shortest_distances_of_other_pairs_Å": {"Mg–Al": 3.44, "Ge–Ge": 3.99}, "lowest_mixture_of_other_formulas": [{"formula": "MgAl2Ge2", "space_group": "P-3m1", "share_of_atoms": 0.714, "formation_energy_eV_per_atom": -0.13, "structure_is_from": "the Materials Project"}, {"formula": "Al", "share_of_atoms": 0.143}, {"formula": "Ge", "share_of_atoms": 0.143}], "energy_above_that_mixture_meV_per_atom": 58}, "structure": {"cell": {"a": 7.051, "c": 20.337}, "sites": [["Mg", "6c", 0, 0, 0.1662], ["Al", "18f", -0.0032, 0.3305, 0.9575], ["Ge", "18f", 0.0029, 0.3343, 0.4208]], "relaxed_in": "r²SCAN", "before_relaxation": {"source": "a calculated one from the Alexandria database", "space_group": "R-3", "cell": {"a": 7.079, "c": 20.554}, "sites": [["Mg", "6c", 0, 0, 0.166], ["Al", "18f", 0.0003, 0.331, 0.9589], ["Ge", "18f", 0.0028, 0.3305, 0.4223]]}}, "notes_on_the_results": {"notes": ["No moments survive from a start with parallel spins.", "Its electrons could fill whole bands, but these overlap the next by at least 1.43 eV."]}, "run_times": {"relaxation_and_ground_state": ["The learned potential PET-MAD, first guess at the structure, which DFT may not use (14 atoms): 14 s on 4 vCPUs (AMD EPYC).", "r²SCAN single point, 2 runs (14 atoms): 10 s (5×5×5 k-mesh, light settings) and 14 s (50 k-points, spin-polarised) on 4 vCPUs (AMD EPYC).", "r²SCAN single point, 2 runs (14 atoms): 7 s (5×5×5 k-mesh, spin-polarised, light settings) and 8 s (7×7×7 k-mesh) on 16 vCPUs (AMD EPYC).", "r²SCAN relaxation, 2 runs (14 atoms, 5 steps): 9 s (162 k-points) and 17 s (7×7×7 k-mesh) on 16 vCPUs (AMD EPYC).", "r²SCAN single point with band energies (14 atoms, 196 k-points, bands at 138 k-points): 12 s on 16 vCPUs (AMD EPYC).", "Together these used 17 vCPU-minutes."]}}